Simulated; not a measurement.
{"formula": "YCo2NiGa4", "space_group": "R-3m", "property": "plasma frequency and Fermi velocity", "method": {"name": "r²SCAN", "program": "The DFT code and BoltzTraP2 26.3.1", "known_error": "In our tests on 28 metals, its plasma frequencies missed the measured ones by 13% in the median and were mostly too high, most of all in the magnets Fe and FeSn, at 1.7 and 2.6 times the measured."}, "notes": ["BoltzTraP2 interpolated the bands from 4862 irreducible k-points. The sums over the Fermi surface are at 300 K, without spin–orbit coupling, averaged over magnetic domains. The plasma frequency is Drude's, unscreened. All electrons are taken to have one mean free path λ, which isn't calculated. Correlations that make electrons heavier are left out.", "These are the figures of the magnetic order that is given, and can change much with that order.", "The remaining notes are on the crystal's structure and ground state.", "r²SCAN puts the magnetic metals Cr, Fe and Co too low in energy beside many of their compounds, so one that has been made can seem unstable, most of all where that element is among its competing phases.", "r²SCAN can give a metal moments that are too large, or that the real one lacks, and can choose the wrong order."], "caution": "The crystal's structure or ground state is in some doubt; see the notes after the results.", "structure": {"cell": {"a": 4.044, "c": 25.611}, "sites": [["Y", "3a", 0, 0, 0], ["Co", "6c", 0, 0, 0.2309], ["Ni", "3b", 0, 0, 0.5], ["Ga", "6c", 0, 0, 0.1318], ["Ga", "6c", 0, 0, 0.4043]], "relaxed_in": "r²SCAN", "starting_structure": "a calculated one from the Alexandria database"}, "values": {"plasma_frequency_eV": 3.15, "rms_fermi_velocity_1e5_m_per_s": 4.0, "resistivity_times_mean_free_path_1e-16_ohm_m2": 21.3, "lowest_plasma_frequency_eV": 1.89, "highest_plasma_frequency_eV": 3.62, "resistivity_times_mean_free_path_along_best_axis_1e-16_ohm_m2": 16.5, "resistivity_times_mean_free_path_along_worst_axis_1e-16_ohm_m2": 50.9}, "ground_state": {"method": "r²SCAN", "program": "dft", "energy_above_hull_meV_per_atom": 84, "magnetic_order": "antiferromagnetic"}, "notes_on_the_results": {"notes": ["The plasma frequency is 3.62 eV in the ab plane and 1.89 along c, with a root mean square of 3.15. On their own k-mesh, these sums have 0.36 states per eV and atom at the Fermi level.", "The resistivity times λ is 16.5 × 10⁻¹⁶ Ω m² in the ab plane and 50.9 along c, with a harmonic mean of 21.3.", "The remaining notes are on the crystal's structure and ground state.", "In its magnetic order, a distortion strains the crystal by up to 0.6%, which is averaged out in the structure that is given."]}, "run_times": {"this_property": ["r²SCAN single point with band energies, 22 runs (16 atoms, 360 k-points, spin-polarised): from 42 s (bands at 95 k-points) to 1.9 min (bands at 486 k-points) on 16 vCPUs (AMD EPYC), summing to 29 min.", "BoltzTraP2, band interpolation and Boltzmann transport, 4 runs (16 atoms): from 4 s (16 bands, 95 irreducible k-points) to 17 s (18 bands, 1,777 irreducible k-points) on 4 vCPUs (AMD EPYC), summing to 33 s.", "BoltzTraP2, band interpolation and Boltzmann transport (16 atoms, 18 bands, 4,862 irreducible k-points): 75 s on 32 vCPUs (AMD EPYC).", "Together these used 8.3 vCPU-hours."]}}